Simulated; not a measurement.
{"formula": "Na3Sc2SbTe6", "space_group": "C2/m", "property": "electric field gradients and quadrupole couplings", "method": {"name": "r²SCAN+rVV10", "program": "dft", "known_error": "In our tests on 74 crystals, 83 quadrupole couplings of various elements lay typically 10% from the measured ones, and within 25% four times in five, though small ones can be far off."}, "notes": ["The gradients are for atoms at rest. Vzz is the tensor's principal value of largest size. A coupling is the size of eQVzz/h, for the isotope's tabulated quadrupole moment Q (Stone, IAEA, INDC(NDS)-0833, 2021). A site's number counts its element's sites in the structure's order.", "Spin–orbit coupling is left out, which can move the gradients at and beside Sb and Te. In our tests it moved some heavy elements' by next to nothing, and Bi's in Bi₂Se₃ by over half.", "The remaining notes are on the crystal's structure and ground state.", "The gap in r²SCAN+rVV10 is typically 20 to 30% too narrow, by our tests."], "values": {"sites": {"Na1": {"Vzz_1e21_V_per_m2": -0.107, "asymmetry": 0.14, "isotope": "23Na", "quadrupole_coupling_size_MHz": 0.269, "highest_NQR_line_MHz": 0.135}, "Na2": {"Vzz_1e21_V_per_m2": -0.109, "asymmetry": 0.17, "isotope": "23Na", "quadrupole_coupling_size_MHz": 0.274, "highest_NQR_line_MHz": 0.138}, "Sc": {"Vzz_1e21_V_per_m2": 0.05, "asymmetry": 0.57, "isotope": "45Sc", "quadrupole_coupling_size_MHz": 0.266, "highest_NQR_line_MHz": 0.055}, "Sb": {"Vzz_1e21_V_per_m2": -3.05, "asymmetry": 0.02, "Vzz_axis": "at 55° to its shortest bond (to Te)", "isotope": "121Sb", "quadrupole_coupling_size_MHz": 40.0, "highest_NQR_line_MHz": 12.0}, "Te1": {"Vzz_1e21_V_per_m2": 19.4, "asymmetry": 0.1}, "Te2": {"Vzz_1e21_V_per_m2": 19.7, "asymmetry": 0.09}}}, "structure": {"cell": {"a": 7.419, "b": 12.868, "c": 7.793, "beta": 108.57}, "sites": [["Na", "2a", 0, 0, 0], ["Na", "4g", 0, 0.3395, 0], ["Sc", "4h", 0, 0.1675, 0.5], ["Sb", "2d", 0, 0.5, 0.5], ["Te", "4i", 0.2317, 0, 0.7236], ["Te", "8j", 0.2465, 0.3289, 0.7255]], "relaxed_in": "r²SCAN+rVV10", "starting_structure": "a calculated one from the Alexandria database"}, "ground_state": {"method": "r²SCAN+rVV10", "program": "dft", "energy_above_hull_meV_per_atom": 2, "magnetic_order": "none"}, "notes_on_the_results": {"notes": ["By Löwdin's projections, Sb's p orbital along the axis of Vzz holds 0.89 electrons, and the two across it 0.85 each on average. These counts move charge from anions to cations, so they compare only between sites with like neighbours, and to about 0.03 electron. In our tests an imbalance of under 0.2 electron followed the gradient poorly."]}, "run_times": {"this_property": ["r²SCAN+rVV10 single point with electric field gradients (12 atoms, 5×5×5 k-mesh): 10 s on 16 vCPUs (AMD EPYC).", "r²SCAN+rVV10 single point (12 atoms, 5×5×5 k-mesh): 14 s on 16 vCPUs (Intel Xeon).", "Together these used 6.4 vCPU-minutes."]}}